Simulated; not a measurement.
{"film": "RhAl", "face": "RhAl(110)", "precursor": "Rh(CH2CHCH2)(CO)2", "co_reactants": ["AlH(CH3)2"], "about": "A calculated cycle of thermal atomic layer deposition (ALD), in growth on one face of the film itself, so it says nothing of nucleation on another material. Its values are calculated, and use a measurement only where they say so. The precursor and the process may never have been tried, and volatility wasn't calculated. * marks an adsorbed species, (g) a gas and (s) a solid. Formulas show which atoms are joined, and no multiple bonds.", "caveat": "In rev-vdW-DF2's tests of this slab with Cl, CO and an adatom, a finer k-mesh than the energies' moved an energy of adsorption by up to 0.04 eV (2.3%), a wider cell (where the site was the same) by 0.009 eV (0.5%), and more held layers by 0.06 eV (3.7%), where the percentages are of those energies' mean size.", "series": ["Thermal ALD on RhAl(110) with AlH(CH3)2, in which the metal's precursor changes", "Thermal ALD on RhAl(110) from Rh(CH2CHCH2)(CO)2, in which the co-reactant changes", "Thermal ALD from Rh(CH2CHCH2)(CO)2 and AlH(CH3)2, in which the film or its face changes"], "conditions": "Rh(CH2CHCH2)(CO)2 at 10 Pa for 2 s, then AlH(CH3)2 at 100 Pa for 10 s, each followed by 5 s in vacuum. Single AlH(CH3)2 units are in equilibrium with larger molecules, which are taken to land as such units with no barrier.", "method": {"slab": "The slab was cut from the crystal at rev-vdW-DF2's lattice (a = 2.990 Å), and is 6.4 Å thick, with its lowest 50% of atoms held and Al and Rh outermost. In rev-vdW-DF2 it had the lowest surface energy of 8 endings of 5 low-index faces that aren't polar, each in its smallest cell, at chemical potentials midway between those of the film's equilibria with its two neighbouring solids.", "dft": "Plane-wave PAW DFT in our DFT code. Each adsorbed fragment and each step was calculated alone on a slab about 11 to 14 Å wide. Learned potentials proposed poses and paths, and rev-vdW-DF2 gave the structures and the adsorbates' harmonic vibrations. r²SCAN+rVV10, optB88-vdW and RPBE are single points on those. optB88-vdW is close kin to rev-vdW-DF2, so their agreement shows little. RPBE has no dispersion, and can leave a molecule unbound on those structures, which acts as a false barrier to its landing, so its kinetics means little for bulky precursors.", "network": "The steps were listed by rule: the loss of each ligand, the scissions of small fragments, chosen transfers of H and of ligands, and the ways to volatile products. A step outside that list may be faster. A metal complex or silane that any of our cycles doses is taken only in the pose in which it lands, even where a step makes it on the face. Some have a form that is lower by 0.2 to about 2 eV, so such a step can be far too slow. A larger ligand breaks down only by the one or two routes that a rough search with the learned potential PET-MAD found easiest, and takes H in one order. That choice matters: for one Ru precursor, adding other cycles' carbon fragments cut the growth 7 to 600 times, and the precursor's own deposition thousands of times. The co-reactant by itself runs on all this cycle's steps, which depend on the precursor's ligands, so its own deposit, and whether growth counts as self-limited, can differ greatly between cycles on one face.", "rates": "Harmonic transition-state theory, on the adsorbates' own modes less a saddle's lowest, with those under 50 cm⁻¹ raised to that, and ideal gases with their full entropy. There's no tunnelling, and equivalent paths count once. Diffusion and a molecule's landing in its adsorbed state are assumed to have no barrier. An atom joins or leaves a solid, with no barrier, as a bare adatom. On a flat face a lone one usually lies well above the solid, so the last ligand may leave more easily at a real step or island. A metal atom can also do so with one of the face's O, as at a kink, and in a further run with one halogen. Either can give etching, which may or may not be real. Where DFT's layers of a compound film's own elements, or of Al or Zn, gather into islands, atoms also pass straight between those and the solids, which can speed etching as well as growth, though a step's values are a lone adatom's. Other atoms first have to leave theirs.", "simulation": "Our own mean-field rate equations, with 15 sites a nm² and nothing fitted to measurements, ran from the clean face for up to 100 cycles. Residues can go on building up for thousands, so even a growth that isn't marked as still changing may later fall, or stop. By-products never return, one with a metal, Si or B but no C or H leaves no faster than its vapour pressure in that functional allows (where it isn't also a reactant, and the calculated solids and 100 Pa of O2 can make it up; RPBE's is often many powers of ten above the others', and can give false etching), and the face keeps its structure. In a cycle, residues stay on top and block the face, and a solid that their chemical potentials favour is only noted. The precursor was also run by itself, on the steps that all its cycles on this face share, and once more with its metal's carbides, nitrides, oxides and phosphides free to grow and one atomic layer of the film within reach. Any carbon of its own can also become graphite, with no barrier, in a third such run, and in no other. In those three its own O, and its N except on a nitride, are crowded as its other fragments are. No other solid has a surface of its own, so the model can miss the growth of an oxide that ends a real window. The cycles ended sooner only where they repeated exactly, or were very slow to integrate. Any others are marked as still changing if their deposit varied by over 5% plus 0.005 atoms a nm² in the last 30, unless they swing. A swing's mean can depend on the time steps. The metal and each calculated compound of the film's two elements can grow, with no barrier to nucleation or to mixing, though a bare metal atom reaches a compound only through its pure solid, and one atomic layer of the earlier film can react in each cycle, or in the whole of a reactant's run by itself. Many windows rest on that depth. Bare foreign adatoms that are under 1e-20 a site name no solid, unless the face also holds islands of them, or bare carbon chains.", "crowding": "A fragment's binding weakens as in DFT's layers of it, or of one with the same two or more atoms other than H, and steeply beyond the densest, which a small cell can make too sharp for a large ligand. Any other, and NH3, is raised by the layer's spreading pressure times its van der Waals footprint, and if it's volatile by at most its binding. Any attraction in DFT's layers is left out, unless single atoms gather into islands. A gas with a calculated vapour pressure counts as volatile above 1e-4 Pa, a sharp switch that can itself start or stop the growth. Only this cycle's own layers lend their curves, so another cycle on this face may crowd the same fragment differently. A molecule that may lie on top of the layer takes almost no room, so one that evaporates slowly can pile up past a layer. A metal complex's saddle is raised as its reactants are, and any other by the mean of its two sides. There are no hydrogen bonds between unlike species, so NH3 and H2O are hindered too much. In 5678 of our rev-vdW-DF2 calculations of a fragment or a saddle in a layer of another, made after this rule was chosen, the mean rise was 0.52 eV, and 0.80 eV by this rule, whose mean error was 0.50 eV (77% of the rises' mean size). 40% of those layers were of O, CO, Cl or F, and 75% on pure metals. A full layer can jam, since a step's products need their whole size in it, which can give a false lack of growth. Growth can be very sensitive to those sizes: making one residue 7% smaller cut one cycle's a hundredfold, and giving fragments that differ only in H their own sizes, in place of one, moved some onsets by over 200 K, in several functionals alike. The model also assumes that H crowds only H, that bare metal atoms crowd only each other, that a co-reactant's own O, N, halogen, Si, B, Al or Zn species crowd only each other (but for O beside a halide or oxide precursor), and that all the rest crowd each other. In DFT's layers those groups do crowd each other. The assumption stands in for a real layer's defects and for reactions on top of it, so the groups' amounts can add up to more than a real face holds. One further run has a single group. Where a layer was calculated in two cells, and its lone fragment binds more strongly in the wider one than in the narrower, that gain is left out, as is any smaller repulsion."}, "checks_against_measurements": ["This model missed our pass mark against published processes (70% of each outcome right, and temperatures within 50 K, better than guessing their median and 75% in order). So did an earlier version, whose cases guided its changes. It ran at its own doses, on flat faces, and is fitted to no case, but wasn't built blind to any. Growth counted, self-limited or not, at any temperature that the paper tried, unless one foreign solid stayed favoured. The figures are rev-vdW-DF2's. Its new cases are too few for a pass. Of 6 processes that grew the metal, it grew it in 3, but all of those are just old cases with one more dose. In 6 that grew an oxide or a nitride, it grew no metal, but nothing else either. For 7 precursors, its temperatures of decomposition were a mean 219 K from the published ones (42% of the absolute temperature; +162 K with its sign), or 120 K (23%; +40 K) if their carbon can become graphite, against 85 K for guessing their median. Many of the published ones are only upper bounds, and one is disputed. On the old cases, which are no test of the changes, it grew the metal in 19 of the 24 that did (RPBE in 4, and rev-vdW-DF2 in 2 if every adsorbate crowds every other), and wrongly in 3 of the 11 that didn't. It was off by 78 K (16%; +58 K) in 18 lowest reported temperatures of growth, against 47 K for guessing, and by 267 K (50%; +255 K) in 8 of decomposition, or 126 K (24%; +37 K) with graphite, against 86 K. Temperatures outside 50 to 650 °C count as those ends, and without graphite 9 of the 15 precursors didn't decompose below 650 °C. Most of the processes that grew the metal burn the ligands of Ru, Rh or Ir, and none confirms the model's growth from a chloride, or of a silicide or an aluminide.", "Against the tabulated enthalpies of 26 whole reactions of 12 precursors (halides, carbonyls and RuO₄), for each molecule of precursor, the mean absolute error was 1.57 eV (47% of the mean size) in rev-vdW-DF2, 1.59 (47%) in r²SCAN+rVV10, 1.94 (57%) in optB88-vdW and 1.76 (52%) in RPBE. Every one was too far uphill in every method, so the methods' spread doesn't show this error. VASP repeated three of them in all but RPBE, and was a further 0.05 to 0.36 eV uphill (2% to 13% of the error). In rev-vdW-DF2, 93 differences between them of over 0.3 eV (5.1 on average) were 15% off, and 95% had the right sign. So rev-vdW-DF2 missed our pass mark (0.5 eV and 15%). For 3 that burn two precursors' ligands, the mean absolute error was 5.53 eV (8.9% of the mean size) in rev-vdW-DF2, 4.46 (7.1%) in r²SCAN+rVV10, 5.67 (9.1%) in optB88-vdW and 4.88 (7.8%) in RPBE. So rev-vdW-DF2 missed our pass mark (the same).", "Against 15 barriers of small molecules on Ru, Rh, Ir and NiAl, derived from measurements (three are those of functionals that match molecular beams, one of them RPBE), the mean absolute error was 0.41 eV (46% of the mean size) in rev-vdW-DF2, 0.50 (55%) in r²SCAN+rVV10, 0.35 (39%) in optB88-vdW and 0.16 (18%) in RPBE. On average rev-vdW-DF2 put the 7 from the gas 0.56 eV (77%) too low, the 5 splittings on the surface 0.29 eV (31%) too low and the 3 recombinations 0.28 eV (22%) too high. In rev-vdW-DF2, 29 differences between them of over 0.2 eV (0.87 on average) were 58% off, and 86% had the right sign. So rev-vdW-DF2 missed our pass mark (0.2 eV and 25%, with differences under 50% off and 85% right in sign). RPBE met it. Trends between faces are barely tested. No measured case had a halogen, a precursor or a large ligand, or was on Mo or a silicide.", "Against 9 binding energies of H, O and small molecules on Ru, Rh and Ir, derived from measurements, the mean absolute error was 0.33 eV (29% of the mean size) in rev-vdW-DF2, 0.49 (43%) in r²SCAN+rVV10, 0.33 (29%) in optB88-vdW and 0.29 (25%) in RPBE. In rev-vdW-DF2, all of them were too strong. RPBE's error is mostly that of NH₃ and two alkanes, which it binds too weakly or not at all. In rev-vdW-DF2, 7 differences between them of over 0.2 eV (0.61 on average) were 25% off, and 100% had the right sign. So rev-vdW-DF2 missed our pass mark (0.2 eV and 25%, with differences under 50% off and 85% right in sign). Trends between faces are barely tested. No measured case had a halogen, a precursor or a large ligand, or was on Mo or a compound."], "this_network": {"fragments": 61, "steps": {"with a saddle": 93, "with an estimated top": 2}, "layers": 14}, "how_steps_are_given": "Each functional's list is the reaction energy and the barrier (electronic, in eV), and log10 of the rate constant per second at 200, 300 and 400 °C. All are for the bare face, and count from reactants that lie apart, so crowding changes them. A rate is the constant times each reactant's coverage, and a landing's is for one site at its dose's pressure. The bonds and the prefactor are rev-vdW-DF2's, and the prefactor goes with the electronic barrier at 300 °C. The lists of fastest steps rank only scissions, chosen transfers and desorption, and not additions or most other reverse steps, which may be faster.", "cycle": {"simulation": "rev-vdW-DF2's at 375 °C", "outcome": "the cycles deposit an excess of the co-reactant's metal, off the film's composition, with solid C favoured; the co-reactant by itself, from the clean face, goes on depositing its own metal", "its last cycle's balance for each Rh atom, to two figures, without traces but with side reactions, which an endless supply of gas can make huge": "Rh(CH2CHCH2)(CO)2(g) + 2900 AlH(CH3)2(g) → 0.066 Rh4Al13(s) + 0.026 Rh2Al5(s) + 0.34 Rh2Al9(s) + 2900 Al(s) + 1.8 CH3CHCH2(g) + 0.29 C2H4(g) + 2600 C2H2(g) + 2 CO(g) + 6600 H2(g) + 180 CH3(g) + 260 CH4(g)", "route": "One closed route along that cycle's net flows, for one unit of Rh2Al9. Others run beside it, so its net reaction needn't be the balance.", "net": {"reaction": "2 Rh(CH2CHCH2)(CO)2(g) + 9 AlH(CH3)2(g) → Rh2Al9(s) + 3 C2H2(g) + 4 CO(g) + 2 H2(g) + 9 CH3(g) + 9 CH4(g)", "electronic energy, and free energy at 200, 300 and 400 °C with each gas at 1 bar, in eV": {"rev-vdW-DF2": [9.68, 0.86, -0.86, -2.53], "r²SCAN+rVV10": [7.7, -1.12, -2.84, -4.51], "optB88-vdW": [10.39, 1.57, -0.15, -1.83], "RPBE": [8.65, -0.18, -1.89, -3.57]}, "agreement": "The functionals agree on the sign at 300 °C, where they differ by up to 2.69 eV, or 187% of its mean size.", "by_other_methods": {"about": "Enthalpy at 298 K, partly from measurement. The gases and the solid's free atoms are in each method, in Gaussians, with rev-vdW-DF2's vibrations. The atoms condense by their elements' measured enthalpies of sublimation (CRC Handbook, 2000), and a compound forms from its elements in rev-vdW-DF2. It has no spin–orbit coupling, whose lowering of a heavy atom would put deposition further downhill. No rate or simulation uses it. Against the tabulated enthalpies of 12 reductions of gaseous halides and oxides by H₂, the mean absolute error was 0.46 eV (20% of the mean size) in ωB97M-V, 0.55 (23%) in ωB97M(2) and 0.35 (15%) in CCSD(T). So ωB97M-V missed our pass mark (0.5 eV and 15%). On the 26 reactions by which the slabs' methods were checked, the mean absolute error was 0.72 eV (21% of the mean size) in ωB97M-V, 0.85 (25%) in ωB97M(2) and 0.32 (9.4%) in CCSD(T). On the 3 that burn ligands, the mean absolute error was 1.68 eV (2.7% of the mean size) in ωB97M-V, 1.68 (2.7%) in ωB97M(2) and 0.32 (2.1%) in CCSD(T) (on the 1 that gave a value). No scored case had Rh or Ir.", "enthalpy_at_25_°C_eV": {"CCSD(T)": 7.16, "ωB97M-V": 8.0, "ωB97M(2)": 8.77}}}, "doses": [{"dose": "Rh(CH2CHCH2)(CO)2", "sum": "2 Rh(CH2CHCH2)(CO)2(g) + 9 Al* → Rh2Al9(s) + 2 CH2CCH* + 4 CO(g) + 2 H2(g)", "steps": [{"step": "Rh(CH2CHCH2)(CO)2(g) → Rh(CH2CHCH2)(CO)2*", "times": "2", "rev-vdW-DF2": [-2.96, 0.0, 3.8, 3.7, 3.7], "r²SCAN+rVV10": [-3.33, 0.0, 3.8, 3.7, 3.7], "optB88-vdW": [-2.89, 0.0, 3.8, 3.7, 3.7], "RPBE": [-1.47, 0.0, 3.8, 3.7, 3.7]}, {"step": "Rh(CH2CHCH2)(CO)2* → Rh(CH2CHCH2)(CO)* + CO*", "times": "2", "rev-vdW-DF2": [-0.41, 0.28, 10.0, 10.5, 10.9], "r²SCAN+rVV10": [-0.46, 0.27, 10.1, 10.6, 11.0], "optB88-vdW": [-0.42, 0.26, 10.2, 10.7, 11.1], "RPBE": [-0.52, 0.2, 10.9, 11.3, 11.5], "bonds_at_the_saddle": "Rh–C 2.88 Å", "log10_prefactor": 13.0}, {"step": "Rh(CH2CHCH2)(CO)* → Rh(CH2CHCH2)* + CO*", "times": "2", "rev-vdW-DF2": [0.36, 0.7, 5.4, 6.6, 7.5], "r²SCAN+rVV10": [0.35, 0.63, 6.1, 7.2, 8.0], "optB88-vdW": [0.35, 0.75, 4.8, 6.2, 7.1], "RPBE": [0.2, 0.92, 3.1, 4.7, 5.8], "bonds_at_the_saddle": "Rh–C 2.52 Å", "log10_prefactor": 12.8}, {"step": "Rh(CH2CHCH2)* → Rh(CH2CHCH)* + H*", "times": "2", "rev-vdW-DF2": [0.13, 0.71, 6.4, 7.5, 8.2], "r²SCAN+rVV10": [0.11, 0.67, 6.8, 7.8, 8.5], "optB88-vdW": [0.28, 0.87, 4.7, 6.1, 7.0], "RPBE": [0.54, 1.02, 3.1, 4.7, 5.8], "bonds_at_the_saddle": "C–H 1.68 Å", "log10_prefactor": 13.7}, {"step": "Rh(CH2CHCH)* → Rh* + CH2CHCH*", "times": "2", "rev-vdW-DF2": [0.7, 0.94, 3.5, 5.2, 6.5], "r²SCAN+rVV10": [0.66, 0.96, 3.3, 5.1, 6.3], "optB88-vdW": [0.64, 0.87, 4.3, 5.9, 7.0], "RPBE": [0.62, 0.9, 4.0, 5.6, 6.8], "bonds_at_the_saddle": "Rh–C 2.92 Å", "log10_prefactor": 13.5}, {"step": "CH2CHCH* → CH2CCH* + H*", "times": "2", "rev-vdW-DF2": [-0.43, 0.82, 5.6, 6.9, 7.9], "r²SCAN+rVV10": [-0.51, 0.85, 5.4, 6.7, 7.6], "optB88-vdW": [-0.33, 0.89, 4.9, 6.3, 7.3], "RPBE": [-0.35, 0.94, 4.4, 5.9, 7.0], "bonds_at_the_saddle": "C–H 1.49 Å", "log10_prefactor": 14.1}, {"step": "CO* → CO(g)", "times": "4", "rev-vdW-DF2": [1.88, 1.88, -3.6, -0.3, 2.0], "r²SCAN+rVV10": [2.06, 2.06, -5.5, -1.9, 0.7], "optB88-vdW": [1.81, 1.81, -2.9, 0.3, 2.5], "RPBE": [1.52, 1.52, 0.2, 2.9, 4.7], "log10_prefactor": 16.3}, {"step": "2 H* → H2*", "times": "2", "rev-vdW-DF2": [0.47, 0.48, 7.8, 8.9, 9.7], "r²SCAN+rVV10": [0.49, 0.49, 7.6, 8.8, 9.6], "optB88-vdW": [0.45, 0.48, 8.0, 9.1, 9.9], "RPBE": [0.43, 0.45, 8.3, 9.3, 10.0], "bonds_at_the_saddle": "H–H 1.18 Å", "log10_prefactor": 13.2}, {"step": "H2* → H2(g)", "times": "2", "rev-vdW-DF2": [0.52, 0.52, 9.4, 10.3, 10.9], "r²SCAN+rVV10": [0.71, 0.71, 7.3, 8.5, 9.4], "optB88-vdW": [0.41, 0.41, 10.5, 11.2, 11.6], "RPBE": [0.3, 0.3, 11.7, 12.1, 12.5], "log10_prefactor": 14.8}, {"step": "Rh* → Rh(s)", "times": "2", "reaction_energy_eV": {"rev-vdW-DF2": -1.04, "r²SCAN+rVV10": -1.07, "optB88-vdW": -0.93, "RPBE": -0.76}}, {"step": "2/9 Rh(s) + Al* → 1/9 Rh2Al9(s)", "times": "9", "reaction_energy_eV": {"rev-vdW-DF2": -0.01, "r²SCAN+rVV10": -0.07, "optB88-vdW": 0.0}}]}, {"dose": "AlH(CH3)2", "sum": "9 AlH(CH3)2(g) + 2 CH2CCH* → 9 Al* + 3 C2H2(g) + 9 CH3(g) + 9 CH4(g)", "steps": [{"step": "AlH(CH3)2(g) → AlH(CH3)2*", "times": "9", "rev-vdW-DF2": [-2.43, 0.0, 3.7, 4.8, 4.9], "r²SCAN+rVV10": [-2.72, 0.0, 2.7, 4.1, 4.8], "optB88-vdW": [-2.36, 0.0, 3.6, 4.7, 4.9], "RPBE": [-1.69, 0.0, 4.6, 5.0, 4.9]}, {"step": "AlH(CH3)2* → Al(CH3)2* + H*", "times": "9", "rev-vdW-DF2": [0.02, 0.05, 12.3, 12.4, 12.4], "r²SCAN+rVV10": [-0.07, 0.05, 13.0, 13.1, 13.1], "optB88-vdW": [0.12, 0.12, 11.2, 11.4, 11.6], "RPBE": [0.13, 0.13, 11.1, 11.4, 11.6], "bonds_at_the_saddle": "Al–H 2.67 Å", "log10_prefactor": 12.8}, {"step": "Al(CH3)2* → Al(CH3)* + CH3*", "times": "9", "rev-vdW-DF2": [-0.3, 10.3, 10.7, 11.0], "r²SCAN+rVV10": [-0.35, 0.29, 9.8, 10.3, 10.7], "optB88-vdW": [0.2, 10.8, 11.2, 11.4], "RPBE": [10.3, 10.7, 11.0], "bonds_at_the_saddle": "Al–C 2.70 Å", "log10_prefactor": 12.9}, {"step": "Al(CH3)* → Al* + CH3*", "times": "9", "rev-vdW-DF2": [0.88, 1.46, -3.0, -0.4, 1.5], "r²SCAN+rVV10": [0.9, 1.58, -4.3, -1.4, 0.6], "optB88-vdW": [0.97, 1.47, -3.1, -0.4, 1.4], "RPBE": [1.29, 1.79, -6.5, -3.2, -0.9], "bonds_at_the_saddle": "Al–C 2.71 Å", "log10_prefactor": 12.5}, {"step": "CH3* → CH3(g)", "times": "9", "rev-vdW-DF2": [1.93, 1.93, -3.2, 0.2, 2.5], "r²SCAN+rVV10": [1.9, 1.9, -2.9, 0.4, 2.7], "optB88-vdW": [1.83, 1.83, -2.2, 1.0, 3.3], "RPBE": [1.36, 1.36, 2.9, 5.2, 6.8], "log10_prefactor": 17.1}, {"step": "CH2CCH* + H* → CH2CHCH*", "times": "2", "rev-vdW-DF2": [0.43, 1.25, -0.3, 2.0, 3.7], "r²SCAN+rVV10": [0.51, 1.36, -1.5, 1.0, 2.8], "optB88-vdW": [0.33, 1.22, 0.0, 2.3, 3.9], "RPBE": [0.35, 1.29, -0.8, 1.6, 3.3], "bonds_at_the_saddle": "C–H 1.49 Å", "log10_prefactor": 13.0}, {"step": "CH2CHCH* → CHCHCH* + H*", "times": "2", "rev-vdW-DF2": [0.03, 0.56, 8.2, 9.1, 9.7], "r²SCAN+rVV10": [0.0, 0.57, 8.1, 9.0, 9.6], "optB88-vdW": [0.09, 0.58, 8.0, 8.8, 9.5], "RPBE": [0.14, 0.65, 7.2, 8.2, 9.0], "bonds_at_the_saddle": "C–H 1.70 Å", "log10_prefactor": 14.0}, {"step": "CHCHCH* → C2H2* + CH*", "times": "2", "rev-vdW-DF2": [0.15, 1.21, 1.1, 3.2, 4.7], "r²SCAN+rVV10": [0.02, 1.29, 0.2, 2.5, 4.1], "optB88-vdW": [0.13, 1.18, 1.4, 3.5, 4.9], "RPBE": [0.21, 1.29, 0.2, 2.5, 4.1], "bonds_at_the_saddle": "C–C 2.36 Å", "log10_prefactor": 13.8}, {"step": "CH3* + H* → CH4*", "times": "9", "rev-vdW-DF2": [-0.16, 0.65, 6.6, 7.9, 8.8], "r²SCAN+rVV10": [0.01, 0.78, 5.1, 6.7, 7.8], "optB88-vdW": [-0.31, 0.62, 6.9, 8.2, 9.1], "RPBE": [-0.58, 0.51, 8.0, 9.1, 9.8], "bonds_at_the_saddle": "C–H 1.60 Å", "log10_prefactor": 13.6}, {"step": "CH4* → CH4(g)", "times": "9", "rev-vdW-DF2": [0.12, 0.12, 11.4, 11.4, 11.4], "r²SCAN+rVV10": [0.15, 0.15, 11.1, 11.2, 11.2], "optB88-vdW": [0.16, 0.16, 11.0, 11.1, 11.1], "RPBE": [-0.07, 0.0, 13.0, 13.1, 12.8], "log10_prefactor": 12.5}, {"step": "2 CH* → C2H2*", "rev-vdW-DF2": [-1.41, 0.62, 6.2, 7.4, 8.2], "r²SCAN+rVV10": [-1.43, 0.71, 5.2, 6.5, 7.5], "optB88-vdW": [-1.29, 0.72, 5.1, 6.4, 7.4], "RPBE": [-1.54, 0.56, 6.8, 7.9, 8.6], "bonds_at_the_saddle": "C–C 2.29 Å", "log10_prefactor": 12.8}, {"step": "C2H2* → C2H2(g)", "times": "3", "rev-vdW-DF2": [2.38, 2.38, -7.7, -3.4, -0.4], "r²SCAN+rVV10": [2.67, 2.67, -10.8, -6.0, -2.6], "optB88-vdW": [2.25, 2.25, -6.3, -2.3, 0.6], "RPBE": [1.7, 1.7, -0.5, 2.5, 4.7], "log10_prefactor": 17.5}]}]}, "competing_reactions": {"fastest_steps_of_each_reactant_and_ligand": {"Rh(CH2CHCH2)(CO)2*": [{"step": "Rh(CH2CHCH2)(CO)2* → Rh(CH2CHCH2)(CO)* + CO*", "values": "as above"}, {"step": "Rh(CH2CHCH2)(CO)2* → Rh(CO)2* + CH2CHCH2*", "rev-vdW-DF2": [-0.3, 0.53, 8.6, 9.5, 10.1], "r²SCAN+rVV10": [-0.29, 0.51, 8.8, 9.6, 10.2], "optB88-vdW": [-0.26, 0.51, 8.8, 9.6, 10.2], "RPBE": [-0.15, 0.77, 6.0, 7.3, 8.3], "bonds_at_the_saddle": "Rh–C 2.81 Å", "log10_prefactor": 14.1}, {"step": "Rh(CH2CHCH2)(CO)2* + H* → Rh(CO)2* + CH3CHCH2*", "note": "Its top is the highest of several saddles.", "rev-vdW-DF2": [-0.18, 0.76, 4.7, 6.1, 7.1], "r²SCAN+rVV10": [-0.12, 0.84, 3.9, 5.4, 6.5], "optB88-vdW": [-0.23, 0.78, 4.5, 6.0, 7.0], "RPBE": [-0.22, 0.97, 2.5, 4.3, 5.6], "bonds_at_the_saddle": "Rh–C 2.26 Å, C–H 1.65 Å", "log10_prefactor": 12.8}, {"step": "Rh(CH2CHCH2)(CO)2* → Rh(CH2CHCH2)(CO)2(g)", "rev-vdW-DF2": [2.96, 2.96, -12.1, -6.8, -3.1], "r²SCAN+rVV10": [3.33, 3.33, -16.1, -10.0, -5.8], "optB88-vdW": [2.89, 2.89, -11.4, -6.2, -2.6], "RPBE": [1.47, 1.47, 3.7, 6.3, 8.1], "log10_prefactor": 19.2}], "AlH(CH3)2*": [{"step": "AlH(CH3)2* → Al(CH3)2* + H*", "values": "as above"}, {"step": "AlH(CH3)2* → AlH(CH3)* + CH3*", "note": "Its top isn't a converged saddle, but is held where a learned potential's was.", "rev-vdW-DF2": [-0.19, 9.4, 9.8, 10.1], "r²SCAN+rVV10": [-0.35, 0.14, 10.4, 10.7, 10.9], "optB88-vdW": [-0.06, 0.29, 8.9, 9.4, 9.8], "RPBE": [-0.05, 0.38, 7.9, 8.6, 9.1], "log10_prefactor": 11.9}, {"step": "AlH(CH3)2* → AlH(CH3)2(g)", "rev-vdW-DF2": [2.43, 2.43, -8.3, -4.0, -1.0], "r²SCAN+rVV10": [2.72, 2.72, -11.4, -6.5, -3.1], "optB88-vdW": [2.36, 2.36, -7.6, -3.4, -0.5], "RPBE": [1.69, 1.69, -0.5, 2.5, 4.6], "log10_prefactor": 17.4}], "CH2CHCH2*": [{"step": "CH2CHCH2* → CH2CHCH* + H*", "rev-vdW-DF2": [0.54, 1.05, 3.1, 4.8, 6.0], "r²SCAN+rVV10": [0.45, 1.0, 3.7, 5.3, 6.4], "optB88-vdW": [0.61, 1.13, 2.3, 4.1, 5.4], "RPBE": [0.67, 1.18, 1.8, 3.7, 5.1], "bonds_at_the_saddle": "C–H 1.65 Å", "log10_prefactor": 14.1}], "CO*": [{"step": "CO* → CO(g)", "values": "as above"}, {"step": "CO* → C* + O*", "rev-vdW-DF2": [1.41, 2.69, -16.0, -11.1, -7.7], "r²SCAN+rVV10": [1.41, 2.88, -17.9, -12.7, -9.0], "optB88-vdW": [1.26, 2.67, -15.8, -10.9, -7.5], "RPBE": [1.98, 3.08, -20.1, -14.5, -10.6], "bonds_at_the_saddle": "C–O 1.78 Å", "log10_prefactor": 12.6}], "CH3*": [{"step": "CH3* → CH2* + H*", "rev-vdW-DF2": [0.26, 0.64, 7.1, 8.1, 8.9], "r²SCAN+rVV10": [0.29, 0.7, 6.5, 7.6, 8.4], "optB88-vdW": [0.32, 0.71, 6.4, 7.5, 8.4], "RPBE": [0.34, 0.7, 6.5, 7.7, 8.5], "bonds_at_the_saddle": "C–H 1.73 Å", "log10_prefactor": 13.8}, {"step": "CH3* → CH3(g)", "values": "as above"}]}, "the_precursor_alone": {"about": "One dose and purge of the precursor on the clean face at 400 °C, in rev-vdW-DF2's simulation.", "gases_given_off_less_taken_up_per_nm2": {"CO(g)": 9.9, "H2(g)": 5.1, "Rh(CH2CHCH2)(CO)2(g)": -5.0, "C2H2(g)": 0.96, "CH3CHCH2(g)": 0.77}, "left_on_each_nm2": {"CH2CCH*": 2.7, "C2*": 1.3, "Rh*": 0.51}, "one_of_its_routes": "Rh(CH2CHCH2)(CO)2(g) → Rh(s) + CH2CCH* + 2 CO(g) + H2(g)", "steps": [{"step": "Rh(CH2CHCH2)(CO)2(g) → Rh(CH2CHCH2)(CO)2*", "values": "as above"}, {"step": "Rh(CH2CHCH2)(CO)2* → Rh(CO)2* + CH2CHCH2*", "values": "as above"}, {"step": "Rh(CO)2* → Rh(CO)* + CO*", "rev-vdW-DF2": [0.37, 0.65, 6.3, 7.5, 8.4], "r²SCAN+rVV10": [0.34, 0.61, 6.8, 8.0, 8.8], "optB88-vdW": [0.32, 0.63, 6.5, 7.7, 8.5], "RPBE": [0.16, 0.62, 6.7, 7.8, 8.6], "bonds_at_the_saddle": "Rh–C 2.63 Å", "log10_prefactor": 13.3}, {"step": "CH2CHCH2* → CH2CHCH* + H*", "values": "as above"}, {"step": "CH2CHCH* → CH2CCH* + H*", "values": "as above"}, {"step": "Rh(CO)* → Rh* + CO*", "rev-vdW-DF2": [0.17, 0.42, 8.1, 8.8, 9.4], "r²SCAN+rVV10": [0.16, 0.38, 8.6, 9.2, 9.7], "optB88-vdW": [0.18, 0.46, 7.7, 8.5, 9.1], "RPBE": [0.15, 0.56, 6.6, 7.6, 8.4], "bonds_at_the_saddle": "Rh–C 2.50 Å", "log10_prefactor": 12.6}, {"step": "CO* → CO(g)", "times": "2", "values": "as above"}, {"step": "2 H* → H2*", "values": "as above"}, {"step": "H2* → H2(g)", "values": "as above"}, {"step": "Rh* → Rh(s)", "values": "as above"}]}, "by_thermodynamics": {"about": "Each reactant's most favourable overall reaction by itself or with the film, whatever its rate, among the calculated solids and this network's gases, by rev-vdW-DF2's free energy at 300 °C.", "Rh(CH2CHCH2)(CO)2": {"reaction": "4/3 RhAl(s) + Rh(CH2CHCH2)(CO)2(g) → 2/3 Al2O3(s) + 7/3 Rh(s) + 15/4 C(s) + 5/4 CH4(g)", "electronic energy, and free energy at 200, 300 and 400 °C with each gas at 1 bar, in eV": {"rev-vdW-DF2": [-6.98, -6.38, -6.26, -6.13], "r²SCAN+rVV10": [-7.45, -6.85, -6.73, -6.6], "optB88-vdW": [-7.31, -6.71, -6.59, -6.46], "RPBE": [-4.57, -3.97, -3.85, -3.72]}, "agreement": "The functionals agree on the sign at 300 °C, where they differ by up to 2.88 eV, or 49% of its mean size."}, "AlH(CH3)2": {"reaction": "4/9 RhAl(s) + AlH(CH3)2(g) → 2/9 Rh2Al5(s) + 1/12 Al4C3(s) + 7/4 CH4(g)", "electronic energy, and free energy at 200, 300 and 400 °C with each gas at 1 bar, in eV": {"rev-vdW-DF2": [-1.83, -1.83, -1.86, -1.87], "r²SCAN+rVV10": [-1.99, -1.99, -2.01, -2.03], "optB88-vdW": [-1.73, -1.73, -1.75, -1.77], "RPBE": [-1.73, -1.73, -1.75, -1.77]}, "agreement": "The functionals agree on the sign at 300 °C, where they differ by up to 0.26 eV, or 14% of its mean size."}}, "decomposition_in_the_gas": {"method": "Single points in Gaussian bases in our DFT code, on PBE0-D3(BJ) structures, for the single steps that a search with the learned potential OrbMol-v2 found likeliest. Saddles have transition-state theory's rates, and bonds that break without one a ceiling, from rejoining at every collision. The rates are for 10 Pa of the vapour in 100 Pa of N2, and are forward ones alone, so less is lost where the products rejoin. Surfaces, chains and routes of several steps aren't counted, and can be far faster. Against 5 measured rates of silanes' and aluminium alkyls' eliminations at high pressure, the rates were off by a mean factor of 18.1 in ωB97M-V, 19.8 in PBE0-D3(BJ) and 86.0 in r²SCAN-D4. As free-energy barriers, in ωB97M-V, 8 differences between them of over 0.2 eV (0.68 on average) were 29% off, and 100% had the right sign. So ωB97M-V missed our pass mark (tenfold, with differences under 50% off and 85% right in sign). No transition metal's rate was checked, nor the slowing at low pressure. These rates aren't in the simulation.", "Rh(CH2CHCH2)(CO)2": {"fastest_at_400_°C": "Rh(CH2CHCH2)(CO)2 → Rh(CH2CHCH2)(CO) + CO", "log10 of a ceiling on the calculated channels' forward rate per second at 200, 300 and 400 °C": {"ωB97M-V": [-1.3, 1.8, 3.7], "PBE0-D3(BJ)": [-3.8, 0.0, 2.5], "r²SCAN-D4": [-5.3, -1.3, 1.5], "ωB97M(2)": [-3.3, 0.4, 2.8], "CCSD(T)": [-2.2, 1.2, 3.3]}}, "AlH(CH3)2": {"fastest_at_400_°C": "AlH(CH3)2 → AlH(CH3) + CH3", "log10 of a ceiling on the calculated channels' forward rate per second at 200, 300 and 400 °C": {"ωB97M-V": [-20.9, -14.0, -9.5], "PBE0-D3(BJ)": [-19.9, -12.5, -7.8], "r²SCAN-D4": [-18.8, -11.5, -6.9], "ωB97M(2)": [-21.1, -13.9, -9.3], "CCSD(T)": [-20.2, -13.2, -8.7]}, "notes_on_the_results": {"doubts": ["The splitting of Al2H2(CH3)4 or Al3H3(CH3)6 isn't counted as decomposition. In ωB97M-V, under 0.1% of the formula units in 10 Pa are single AlH(CH3)2 at 100 °C, and 99.9% at 400 °C. The total lacks their reactions with each other, and the oligomers' own channels."]}}}}, "simulated_growth": {"about": "Simulated every 25 °C. Growth is the metal's atoms a nm² in the last cycle, and counts from 0.15. It's unlimited, as in chemical vapour deposition, if it's over 30 or if a dose of the precursor by itself still deposits over a quarter as much after 200 to 1,900 s of it, on the shared steps, which lack any traps or routes that this cycle's add. That deposit may then still be changing, by tenfold or more. What one reactant deposits otherwise is named at about that share, and etching is a net loss of the metal. Such rates assume an endless supply of gas. Self-limited growth needn't be saturated, since the cycle may clear the residues that stop a reactant by itself. A window is where growth is self-limited, the metal's share of the deposit is within 9 at.% of the film's, the precursor doesn't go on depositing with its residues, and no foreign solid is named. One is named only if it's favoured at the end of every dose (in unlimited growth, of the precursor's), among the elements and the incomplete set of compounds, nearly all binary, that were calculated. The face also has to hold over one atom a nm² of each of its foreign elements, even if only in whole ligands, so a solid may be favoured within a window too. Of several, the one that gains most for each of its atoms is named, though another may be more stable. Where the cycles swing, and no solid passes that test in all of them, one that passes it in over half of them is named. All four functionals put every checked deposition from a halide, a carbonyl or RuO4 too far uphill, by about half of its enthalpy's mean size, so a lack of growth, or etching, may be false even where they agree.", "doubt": "The precursor's carbon has no sink in the model's main runs, so any that stays shuts the face, and limits the growth by assumption. A lack of deposition by the precursor alone, or a window's upper end, is therefore no sign that it's stable. In the other limit, if its carbon can also become graphite with no barrier, which may be too easy, the precursor alone first goes on depositing at 375 °C in rev-vdW-DF2. Only bare C atoms and chains become graphite, so any other fragments can jam the face, and delay that by over 100 K.", "rev-vdW-DF2": {"outcomes": {"50 to 200 °C": "no growth of RhAl, with solid C favoured", "225 °C": "no growth of RhAl, with solid C favoured; the co-reactant by itself, from the clean face, goes on depositing its own metal", "250 to 350 °C": "the cycles deposit an excess of the co-reactant's metal, with solid C favoured; the co-reactant by itself, from the clean face, goes on depositing its own metal", "375 to 475 °C": "the cycles deposit an excess of the co-reactant's metal, off the film's composition, with solid C favoured; the co-reactant by itself, from the clean face, goes on depositing its own metal", "500 to 650 °C": "the cycles deposit an excess of the co-reactant's metal, off the film's composition, with solid C favoured; a dose converts or removes nearly all of the main solid within reach, so the amounts may depend on that assumed depth; the co-reactant by itself, from the clean face, goes on depositing its own metal"}, "°C": [100, 150, 200, 250, 300, 350, 400], "Rh in a cycle": [0.0061, 0, 0, 0, 0.028, 0.083, 1.1], "Al in a cycle": [0, 0, 0.008, 2.0, 30, 310, 2400], "Rh from the precursor alone, with no sink for its carbon": [0, 0, 0, 0, 0, 0.023, 0.025], "Rh from the precursor alone, if its residues can form solids, and its carbon graphite, with no barrier": [0, 0, 0, 0, 0, 0.028, 5.0], "atoms from AlH(CH3)2 alone, in one dose after a long exposure of the clean face": [0, 0, 0.11, 2.3, 33, 320, 2400], "earlier_cycles_that_did_grow_where_the_last_doesn't,_if_ten_or_more": {"100 °C": 10}, "C left in broken ligands by its first dose": [0.21, 5.2, 6.9, 12, 12, 12, 11], "at_225_°C_where_the_cycles_give_no_growth": {"left_on_each_nm2": {"Al*": 16, "Al(CH3)*": 7.9, "CH2CCH*": 4.0}, "most_limiting_step": "CH2CHCH* + H* → CH2CHCH2*, in the dose and purge of AlH(CH3)2. Its barrier on the bare face is 0.51 eV. Made ten times faster both ways, it raises the growth a few cycles later from 0.001 to 0.0046, the most of 25 tried that pile up no residue. Over the last 20 of 200 more cycles the mean growth is 0.0042 with that haste, and 0.00043 without."}}, "r²SCAN+rVV10": {"outcomes": {"50 °C": "no growth of RhAl", "75 to 225 °C": "no growth of RhAl, with solid C favoured", "250 to 275 °C": "no growth of RhAl, with solid C favoured; the co-reactant by itself, from the clean face, goes on depositing its own metal", "300 to 350 °C": "the cycles deposit an excess of the co-reactant's metal, with solid C favoured; the co-reactant by itself, from the clean face, goes on depositing its own metal", "375 to 550 °C": "the cycles deposit an excess of the co-reactant's metal, off the film's composition, with solid C favoured; the co-reactant by itself, from the clean face, goes on depositing its own metal", "575 to 650 °C": "the cycles deposit an excess of the co-reactant's metal, off the film's composition, with solid C favoured; a dose converts or removes nearly all of the main solid within reach, so the amounts may depend on that assumed depth; the co-reactant by itself, from the clean face, goes on depositing its own metal"}, "°C": [100, 150, 200, 250, 300, 350, 400], "Rh in a cycle": [0, 0, 0, 0.0051, 0.0094, 0.094, 0.4], "Al in a cycle": [0, 0, 0.0091, 0.018, 3.1, 38, 320], "Rh from the precursor alone, with no sink for its carbon": [0.0062, 0.011, 0.0088, 0, 0, 0, 0.0093], "Rh from the precursor alone, if its residues can form solids, and its carbon graphite, with no barrier": [0.0062, 0.011, 0.0088, 0, 0, 0, 0.014], "atoms from AlH(CH3)2 alone, in one dose after a long exposure of the clean face": [0, 0, 0, 0.22, 3.3, 38, 320], "still_changing_in_the_last_cycle": "75 and 225 to 250 °C", "earlier_cycles_that_did_grow_where_the_last_doesn't,_if_ten_or_more": {"100 °C": 33}, "C left in broken ligands by its first dose": [0.45, 4.3, 4.7, 9.2, 12, 12, 12], "at_275_°C_where_the_cycles_give_no_growth": {"left_on_each_nm2": {"Al*": 16, "Al(CH3)*": 7.9, "CH2CCH*": 4.1}, "most_limiting_step": "Al(CH3)* → Al* + CH3*, in the dose and purge of AlH(CH3)2. Its barrier on the bare face is 1.58 eV. Made ten times faster both ways, it raises the growth a few cycles later from 0.0029 to 0.011, the most of 21 tried that pile up no residue. Over the last 20 of 200 more cycles the mean growth is 0.026 with that haste, and 0.0026 without."}}, "optB88-vdW": {"outcomes": {"50 to 200 °C": "no growth of RhAl, with solid C favoured", "225 to 250 °C": "no growth of RhAl, with solid C favoured; the co-reactant by itself, from the clean face, goes on depositing its own metal", "275 to 325 °C": "the cycles deposit an excess of the co-reactant's metal, with solid C favoured; the co-reactant by itself, from the clean face, goes on depositing its own metal", "350 to 450 °C": "the cycles deposit an excess of the co-reactant's metal, off the film's composition, with solid C favoured; the co-reactant by itself, from the clean face, goes on depositing its own metal", "475 to 600 °C": "the cycles deposit an excess of the co-reactant's metal, off the film's composition, with solid C favoured; a dose converts or removes nearly all of the main solid within reach, so the amounts may depend on that assumed depth; the co-reactant by itself, from the clean face, goes on depositing its own metal", "625 to 650 °C": "the cycles deposit an excess of the co-reactant's metal, off the film's composition, with solid C favoured; the co-reactant by itself, from the clean face, goes on depositing its own metal"}, "°C": [100, 150, 200, 250, 300, 350, 400], "Rh in a cycle": [0.0093, 0, 0, 0, 0.011, 0.19, 1.3], "Al in a cycle": [0, 0, 0.011, 0.88, 8.2, 59, 580], "Rh from the precursor alone, with no sink for its carbon": [0, 0, 0, 0, 0, 0.026, 0.028], "Rh from the precursor alone, if its residues can form solids, and its carbon graphite, with no barrier": [0, 0, 0, 0, 0, 0.029, 5.5], "atoms from AlH(CH3)2 alone, in one dose after a long exposure of the clean face": [0, 0, 0.081, 1.7, 11, 96, 740], "still_changing_in_the_last_cycle": "225 °C", "C left in broken ligands by its first dose": [0.0087, 6.9, 8.9, 12, 12, 12, 9.8], "at_250_°C_where_the_cycles_give_no_growth": {"left_on_each_nm2": {"Al*": 16, "Al(CH3)*": 7.9, "CH2CCH*": 4.4}, "most_limiting_step": "None was found within a few cycles, but making CHCHCH* → C2H2* + CH* ten times faster both ways helps later. Over the last 20 of 200 more cycles the mean growth is 0.0032 with that haste, and 0.00066 without. No other step was followed so long."}}, "RPBE": {"outcomes": {"50 °C": "no growth of RhAl", "75 to 300 °C": "no growth of RhAl, with solid C favoured", "325 to 350 °C": "no growth of RhAl, with solid C favoured; the co-reactant by itself, from the clean face, goes on depositing its own metal", "375 to 400 °C": "the cycles deposit an excess of the co-reactant's metal, with solid C favoured; the co-reactant by itself, from the clean face, goes on depositing its own metal", "425 °C": "growth, off the film's composition, with solid C favoured; the co-reactant by itself, from the clean face, goes on depositing its own metal", "450 to 525 °C": "the cycles deposit an excess of the co-reactant's metal, off the film's composition, with solid C favoured; the co-reactant by itself, from the clean face, goes on depositing its own metal", "550 to 650 °C": "the cycles deposit an excess of the co-reactant's metal, with solid C favoured; the co-reactant by itself, from the clean face, goes on depositing its own metal"}, "°C": [100, 150, 200, 250, 300, 350, 400], "Rh in a cycle": [0, 0, 0, 0, 0, 0.016, 0.12], "Al in a cycle": [0, 0, 0, 0, 0.014, 0.96, 7.3], "Rh from the precursor alone, with no sink for its carbon": [0, 0, 0, 0, 0, 0.014, 0.011], "Rh from the precursor alone, if its residues can form solids, and its carbon graphite, with no barrier": [0, 0, 0, 0, 0, 7.1], "atoms from AlH(CH3)2 alone, in one dose after a long exposure of the clean face": [0, 0, 0, 0, 0.071, 0.94, 7.3], "still_changing_in_the_last_cycle": "325 °C", "earlier_cycles_that_did_grow_where_the_last_doesn't,_if_ten_or_more": {"100 °C": 17}, "C left in broken ligands by its first dose": [0.091, 6.6, 12, 12, 12, 12, 9.8], "at_350_°C_where_the_cycles_give_no_growth": {"left_on_each_nm2": {"Al*": 16, "Al(CH3)*": 5.9, "C2*": 3.7, "CH2CCH*": 0.34}, "most_limiting_step": "CHC* + H* → C2H2*, in the dose and purge of AlH(CH3)2. Its barrier on the bare face is 0.97 eV. Made ten times faster both ways, it raises the growth a few cycles later from 0.015 to 0.085, the most of 24 tried that pile up no residue. Over the last 20 of 200 more cycles the mean growth is 0.085 with that haste, and 0.014 without."}}, "rev-vdW-DF2, if every adsorbate crowds every other": {"50 to 175 °C": "no growth of RhAl", "200 to 250 °C": "no growth of RhAl, with solid C favoured", "275 °C": "no growth of RhAl, with solid C favoured; the co-reactant by itself, from the clean face, goes on depositing its own metal", "300 °C": "the cycles deposit an excess of the co-reactant's metal, with solid C favoured; the co-reactant by itself, from the clean face, goes on depositing its own metal", "325 °C": "growth, with solid C favoured; the co-reactant by itself, from the clean face, goes on depositing its own metal", "350 °C": "growth, off the film's composition, with solid C favoured; the co-reactant by itself, from the clean face, goes on depositing its own metal", "375 °C": "the cycles deposit an excess of the co-reactant's metal, off the film's composition, with solid C favoured; a dose converts or removes nearly all of the main solid within reach, so the amounts may depend on that assumed depth; the co-reactant by itself, from the clean face, goes on depositing its own metal", "400 °C": "unlimited growth, off the film's composition, with solid C favoured; the co-reactant by itself, from the clean face, goes on depositing its own metal", "425 to 450 °C": "the cycles deposit an excess of the co-reactant's metal, off the film's composition, with solid C favoured; a dose converts or removes nearly all of the main solid within reach, so the amounts may depend on that assumed depth; the co-reactant by itself, from the clean face, goes on depositing its own metal", "475 to 525 °C": "unlimited growth, off the film's composition, with solid C favoured; a dose converts or removes nearly all of the main solid within reach, so the amounts may depend on that assumed depth; the co-reactant by itself, from the clean face, goes on depositing its own metal", "550 to 650 °C": "unlimited growth, off the film's composition, with solid C favoured; the co-reactant by itself, from the clean face, goes on depositing its own metal"}}, "one_simulated_cycle": {"about": "Cycle 6 of rev-vdW-DF2's simulation at 375 °C, on each nm². Only the largest amounts are given.", "doses": [{"dose": "Rh(CH2CHCH2)(CO)2", "gases_given_off_less_taken_up": {"CO(g)": 0.6, "Rh(CH2CHCH2)(CO)2(g)": -0.3, "H2(g)": 0.3, "C2H2(g)": 0.17, "CH3(g)": 0.019, "CH3CHCH2(g)": 0.0057}, "left_after_its_purge": {"Al*": 16, "Al(CH3)*": 5.9, "CH2CCH*": 3.7, "C2*": 0.39, "Al(CH2CHCH2)*": 0.058}, "change_in_solids": {"Al(s)": -1.2, "Rh2Al9(s)": 0.1}}, {"dose": "AlH(CH3)2", "gases_given_off_less_taken_up": {"H2(g)": 2000, "AlH(CH3)2(g)": -860, "C2H2(g)": 800, "CH4(g)": 78, "CH3(g)": 53, "CH3CHCH2(g)": 0.53, "C2H4(g)": 0.086}, "left_after_its_purge": {"Al*": 16, "Al(CH3)*": 5.9, "CH2CCH*": 3.6, "C2*": 0.36}, "change_in_solids": {"Al(s)": 860}}]}, "simulated_window_up_to_400_°C": {"rev-vdW-DF2": "none", "r²SCAN+rVV10": "none", "optB88-vdW": "none", "RPBE": "none", "agreement": "No functional has one.", "rev-vdW-DF2, if every adsorbate crowds every other": "none"}}